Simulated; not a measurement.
{"formula": "La3Y4Ag", "space_group": "P4/mmm", "property": "electric field gradients and quadrupole couplings", "method": {"name": "r²SCAN", "program": "dft", "known_error": "These runs use the DFT code's usual PAW data, as the ground state did."}, "notes": ["The gradients are for atoms at rest. Vzz is the tensor's principal value of largest size. A coupling is the size of eQVzz/h, for the isotope's tabulated quadrupole moment Q (Stone, IAEA, INDC(NDS)-0833, 2021). A site's number counts its element's sites in the structure's order.", "The gradients are those of the magnetic state, whose order, uneven filling of the orbitals or slight distortion can give a site a gradient or an asymmetry that the structure's symmetry forbids. Where it makes a site's atoms differ, the largest is given. An NQR line leaves out the hyperfine field of that order, which would split it.", "The remaining notes are on the crystal's structure and ground state.", "r²SCAN can give a metal moments that are too large, or that the real one lacks, and can choose the wrong order."], "caution": "Some of these results are doubtful; see the notes after them.", "structure": {"cell": {"a": 3.749, "c": 18.529}, "sites": [["La", "1a", 0, 0, 0], ["La", "2g", 0, 0, 0.2709], ["Y", "2h", 0.5, 0.5, 0.1357], ["Y", "2h", 0.5, 0.5, 0.4074], ["Ag", "1b", 0, 0, 0.5]], "relaxed_in": "r²SCAN", "starting_structure": "a calculated one from the Alexandria database"}, "values": {"sites": {"La1": {"Vzz_1e21_V_per_m2": -0.91, "asymmetry": 0.0, "Vzz_axis": "along c", "isotope": "139La", "quadrupole_coupling_size_MHz": 4.55, "highest_NQR_line_MHz": 0.976}, "La2": {"Vzz_1e21_V_per_m2": 0.02}, "Y1": {"Vzz_1e21_V_per_m2": 4.89, "asymmetry": 0.0}, "Y2": {"Vzz_1e21_V_per_m2": 4.93, "asymmetry": 0.0}, "Ag": {"Vzz_1e21_V_per_m2": -0.57, "asymmetry": 0.0}}}, "ground_state": {"method": "r²SCAN", "program": "dft", "energy_above_hull_meV_per_atom": null, "magnetic_order": "antiferromagnetic"}, "notes_on_the_results": {"notes": ["At La2, a coarser mesh of k-points changes the gradient by 69%.", "At Y1, Y2 and Ag, a coarser mesh of k-points may change the gradient by up to a quarter, or by 0.04 × 10²¹ V/m² where it is small.", "At La2 the asymmetry comes out as 0.00, with Vzz along c, and 139La's coupling and highest NQR line as 0.094 and 0.02 MHz. Only Vzz is given as a value, and it shows only that the gradient is near zero, since in a metal so small a one may be mostly the k-mesh's noise.", "The remaining notes are on the crystal's structure and ground state.", "We don't give the energy above the hull, which is in doubt."]}, "run_times": {"this_property": ["r²SCAN single point with electric field gradients (8 atoms, 1,452 k-points, spin-polarised): 4.2 min on 16 vCPUs (Intel Xeon).", "r²SCAN single point with electric field gradients on a coarser k-mesh as a check (8 atoms, 864 k-points, spin-polarised): 8.2 min on 4 vCPUs (Intel Xeon).", "Together these used 1.7 vCPU-hours."]}}